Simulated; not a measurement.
{"fragment": "CH3N(C)CHCHN(CH2)CH2", "formula": "C6H9N2", "face": "δ-Ni₂Si(100)", "about": "Part of a network of reactions for the thermal atomic layer deposition of Ni2Si on itself. The slab was cut from the crystal at rev-vdW-DF2's lattice (a = 5.016, b = 3.715, c = 7.040 Å), and is 6.9 Å thick, with its lowest 44% of atoms held and Ni outermost. In rev-vdW-DF2 it had the lowest surface energy, by only 1 to 3%, of 57 endings of 9 low-index faces that aren't polar, each in its smallest cell, at chemical potentials midway between those of the film's equilibria with its two neighbouring solids. In rev-vdW-DF2's tests of this slab with Cl, CO and an adatom, a finer k-mesh than the energies' moved an energy of adsorption by up to 0.007 eV (0.5%), a wider cell (where the site was the same) by 0.009 eV (0.7%), and more held layers by 0.07 eV (5.0%), where the percentages are of those energies' mean size. The film is taken to be this form of the crystal, though it may grow in another, or be amorphous.", "method": "Plane-wave PAW DFT. rev-vdW-DF2 made the structures and vibrations, from starts that learned potentials proposed, and r²SCAN+rVV10, optB88-vdW and RPBE are single points on those structures. optB88-vdW is close kin to rev-vdW-DF2, so their agreement shows little, and RPBE has no dispersion, so it binds large fragments too weakly. A star marks what is adsorbed. Each fragment is alone in its cell on a clean face, where a film that grows is crowded and rough. Energies are electronic, with no zero-point energy unless they say so. The slab is Ni48Si24, with its lowest 32 atoms held, in a cell of 1.05 nm² by 25 Å, with a dipole correction. Its k-mesh is 2×2 shifted for structures and 3×3 for energies, which are extrapolated from a Gaussian smearing of 0.2 eV. Each energy had a search for lower electronic states. rev-vdW-DF2's also tested for a magnet, and the other methods have spin only where it found one. Free molecules and solids were relaxed in rev-vdW-DF2 too, in cells and meshes of their own, and each method has one cutoff for them and the slab. Atoms count as bonded within 1.22 times the sum of their covalent radii plus 0.1 Å, and hollows of different stacking aren't told apart. Wavenumbers are with the slab held still, so by the reduced mass the stretch of a bond to one of its atoms is too low, by up to about half where that atom is much the lighter.", "search": "The learned potential PET-MAD relaxed 112 starts, which were made by docking it at random sites. It then tried 96 changes to the lowest. Another learned potential relaxed 144 more starts. DFT relaxed 5 of the proposed structures.", "known_errors": ["Against 9 binding energies of H, O and small molecules on Ru, Rh and Ir, derived from measurements, the mean absolute error was 0.33 eV (29% of the mean size) in rev-vdW-DF2, 0.49 (43%) in r²SCAN+rVV10, 0.33 (29%) in optB88-vdW and 0.29 (25%) in RPBE. In rev-vdW-DF2, all of them were too strong. RPBE's error is mostly that of NH₃ and two alkanes, which it binds too weakly or not at all. In rev-vdW-DF2, 7 differences between them of over 0.2 eV (0.61 on average) were 25% off, and 100% had the right sign. So rev-vdW-DF2 missed our pass mark (0.2 eV and 25%, with differences under 50% off and 85% right in sign). Trends between faces are barely tested. No measured case had a halogen, a precursor or a large ligand, or was on Mo or a compound.", "A random 75 early fragments were searched again, about three times as hard and from another seed. In rev-vdW-DF2 that found a state over 0.1 eV lower (3% of a mean formation energy) in 6 of them, by at most 0.8 eV. The larger ones among them had had about 50 to 65 starts on PET-MAD, where later ones have 112."], "first_starts_that_became_something_else_on_PET-MAD": {"cyclo[CH2CH2N(CHCHN(C)(CH3))]*": 2, "cyclo[CCH2N(CH2)CHCHN(CH3)]*": 2, "cyclo[CCH(CHN(CH2)2)N(CH3)]*": 2, "cyclo[CHCHN(CH2)CHCHN(CH3)]*": 2, "others": 2}, "formation_energy_eV": {"reaction": "6 CH4(g) + 2 NH3(g) → CH3N(C)CHCHN(CH2)CH2* + 10.5 H2(g)", "rev-vdW-DF2": 7.39, "r²SCAN+rVV10": 8.19, "optB88-vdW": 7.42, "RPBE": 10.16, "range": "2.77 eV, 33% of their mean size (0.80 eV without RPBE)", "signs": "agree"}, "in_rev-vdW-DF2": {"bonded": "C to 2 Ni and 1 Si; C to 1 Ni (×3)", "bonds_to_the_slab_Å": {"C1–Ni(s)": [1.88, 2.0], "C1–Si(s)": [2.07], "C7–Ni(s)": [2.01], "C12–Ni(s)": [2.02], "C15–Ni(s)": [1.97]}, "own_bonds_Å": {"C1–N2": 1.34, "N2–C3": 1.45, "N2–C7": 1.45, "C7–C9": 1.43, "C9–N11": 1.34, "N11–C12": 1.46, "N11–C15": 1.44}, "bader_charge_e": -0.76, "bader_charges_e": {"C1": -0.15, "N2": -1.09, "C3": 0.34, "C7": 0.2, "C9": 0.45, "N11": -1.12, "C12": 0.16, "C15": 0.18}, "work_function_eV": {"clean": 4.95, "with_it": 3.77}, "d_band_centre_of_the_bonded_atoms_when_clean_eV": -1.41, "largest_move_of_a_slab_atom_Å": 0.47, "wavenumbers_cm-1": "66 106 108 126 143 210 240 249 317 361 370 427 436 475 502 529 563 589 600 676 745 815 840 893 923 1012 1023 1084 1086 1114 1181 1193 1203 1268 1350 1367 1401 1404 1421 1432 1455 1498 2914 2944 2950 2983 3028 3029 3033 3053 3062", "poses_and_their_eV_above_it_on_the_structures_mesh": [["C to 2 Ni and 1 Si; C to 1 Ni (×3)", 0.0], ["C to 2 Ni and 1 Si; C to 1 Ni (×4)", 0.06], ["C to 2 Ni and 1 Si; C to 1 Ni (×4)", 0.16], ["C to 2 Ni and 1 Si; C to 1 Ni (×2); C to 1 Si", 0.17], ["C to 2 Ni; C to 1 Ni (×2)", 0.44]], "structure_Å": "C1 0.00 0.00 0.86; N2 -0.38 0.34 2.10; C3 0.05 -0.32 3.33; H4 1.00 -0.83 3.12; H5 -0.70 -1.06 3.65; H6 0.19 0.43 4.12; C7 -1.55 1.19 2.01; H8 -2.47 0.76 2.41; C9 -1.32 2.60 2.00; H10 -0.29 2.96 1.94; N11 -2.26 3.56 2.02; C12 -1.90 4.93 1.66; H13 -2.51 5.63 2.26; H14 -0.83 5.08 1.84; C15 -3.66 3.27 1.93; H16 -4.24 4.03 2.48; H17 -3.89 2.26 2.29; Si(s) 0.78 0.84 -0.87; Ni(s) -1.43 1.10 0.00; Ni(s) 1.09 -1.31 0.07; Ni(s) -2.36 5.45 -0.23; Ni(s) -4.20 3.64 0.06"}, "run_times": ["a search for a fragment's poses with the learned potential PET-MAD (89 atoms): 647 s on 16 vCPUs (AMD EPYC).", "relaxations with a learned potential, and not DFT (89 atoms): 21 s on one shared H100.", "rev-vdW-DF2 relaxation of a slab, 6 runs (72 to 89 atoms): 23 to 225 s each on 16 vCPUs (AMD EPYC, Intel Xeon).", "rev-vdW-DF2 single point on a slab, with a search for lower electronic states, 4 runs (72 to 89 atoms): 17 to 303 s each on 16 vCPUs (AMD EPYC).", "r²SCAN+rVV10 single point on a slab, with a search for lower electronic states, 2 runs (72 to 89 atoms): 100 to 133 s each on 16 vCPUs (AMD EPYC).", "optB88-vdW single point on a slab, with a search for lower electronic states, 2 runs (72 to 89 atoms): 37 to 80 s each on 16 vCPUs (AMD EPYC, Intel Xeon).", "RPBE single point on a slab, with a search for lower electronic states, 2 runs (72 to 89 atoms): 30 to 42 s each on 16 vCPUs (AMD EPYC).", "rev-vdW-DF2 force constants of an adsorbate by finite differences in the DFT code, 3 runs (89 atoms): 478 to 1,176 s each on 16 vCPUs (AMD EPYC, Intel Xeon)."]}